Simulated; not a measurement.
{"formula": "Sc8Zn2In", "space_group": "C2/m", "property": "a calculation that gave no result", "of": {"calculation": "magnetocrystalline anisotropy", "settings": {"functional": "r2SCAN", "self-consistent": false}}, "method": {"name": "magnetocrystalline anisotropy, for the crystal as relaxed in r²SCAN", "program": "dft"}, "caution": "The crystal's structure or ground state is in some doubt; see the notes after the results.", "structure": {"cell": {"a": 15.137, "b": 4.744, "c": 7.597, "beta": 117.36}, "sites": [["Sc", "4i", 0.1059, 0, 0.4655], ["Sc", "4i", 0.1875, 0, 0.9601], ["Sc", "4i", 0.3429, 0, 0.781], ["Sc", "4i", 0.4422, 0, 0.2707], ["Zn", "4i", 0.2885, 0, 0.3714], ["In", "2a", 0, 0, 0]], "relaxed_in": "r²SCAN", "starting_structure": "a calculated one from the Alexandria database"}, "ground_state": {"method": "r²SCAN", "program": "dft", "energy_above_hull_meV_per_atom": 49, "magnetic_order": "ferromagnetic", "kind_of_order_is_decided_in_this_method": false}, "notes_on_the_results": {"notes": ["The anisotropy is not settled, since the spins' response to spin–orbit coupling could not be solved.", "The remaining notes are on the crystal's structure and ground state.", "The magnetic order is undecided, since the lowest states are too close to rank with confidence. DFT often gives a metal weak moments that the real one lacks, so this one's may not be real."]}, "run_times": {"this_calculation": ["r²SCAN single point with force-theorem magnetic anisotropy, stopped by an error (11 atoms, 225 k-points, spin-polarised): 88 s on 16 vCPUs (AMD EPYC)."]}}